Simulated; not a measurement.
{"formula": "Pb3(SeO3)2I2", "space_group": "C2/c", "property": "electronic permittivity and Born charges", "method": {"name": "HSE06 perturbation theory, with the ions held, on the structure from r²SCAN", "program": "dft", "known_error": "In our tests of HSE06 on 19 crystals without moments, the electronic permittivity was typically 2% from the measured one, and at worst 35% too low."}, "notes": ["The indices and the reflectance, at normal incidence, hold well below the gap and above the vibrations, and the polarisability is by Clausius and Mossotti's relation. A single permittivity is a mean over directions, and the single index and the reflectance follow from the mean electronic permittivity. The principal indices are listed lowest first, and the birefringence is their spread.", "Tensors have x along a and y in the plane of a and b, and a Born tensor is that of the atom at its site's listed position, with a row for each direction of the field. An element's sites are numbered in the structure's order.", "The structure's stability wasn't tested in HSE06.", "The values leave out spin–orbit coupling.", "The remaining notes are on the crystal's structure and ground state.", "The gap in r²SCAN is typically 20 to 30% too narrow, by our tests.", "With spin–orbit coupling a gap in r²SCAN is usually too narrow, so it needn't be nearer the real one than the gap without."], "caution": "The crystal's structure or ground state is in some doubt; see the notes after the results.", "values": {"electronic_permittivity": 4.67, "refractive_index": 2.16, "principal_refractive_indices": [2.025, 2.189, 2.26], "birefringence": 0.235, "reflectance_below_the_gap": 0.135, "electronic_polarisability_Å3_per_formula_unit": 37.5, "electronic_permittivity_tensor": [[4.53, 0, 0.5], [0, 4.79, 0], [0.5, 0, 4.68]], "born_charges_e": [{"site": "Pb1", "mean": 3.44, "tensor": [[3.4, 0, 0.26], [0, 3.8, 0], [0.44, 0, 3.12]]}, {"site": "Pb2", "mean": 3.62, "tensor": [[3.68, -0.27, 0.26], [-0.23, 3.74, -0.31], [0.39, -0.09, 3.45]]}, {"site": "Se", "mean": 2.81, "tensor": [[3.28, -0.43, 0.37], [-0.56, 3.06, -0.18], [0.26, -0.22, 2.08]]}, {"site": "I", "mean": -1.68, "tensor": [[-1.21, -0.16, -0.55], [-0.16, -1.8, 0.04], [-0.47, 0.06, -2.03]]}, {"site": "O1", "mean": -2.03, "tensor": [[-3.45, 0.42, 0.49], [0.38, -1.67, -0.44], [-0.25, -0.33, -0.96]]}, {"site": "O2", "mean": -2.18, "tensor": [[-1.65, 0.34, -0.55], [0.29, -2.66, 0.75], [-0.23, 0.03, -2.22]]}, {"site": "O3", "mean": -2.27, "tensor": [[-2.36, 0.57, -0.15], [0.34, -2.57, 0.26], [0.08, -0.19, -1.88]]}]}, "structure": {"cell": {"a": 13.522, "b": 5.794, "c": 14.618, "beta": 93.76}, "sites": [["Pb", "4e", 0, 0.0772, 0.25], ["Pb", "8f", 0.2056, 0.4758, 0.8455], ["Se", "8f", 0.1018, 0.491, 0.6313], ["I", "8f", 0.1403, 0.0109, 0.946], ["O", "8f", 0.0171, 0.4515, 0.3501], ["O", "8f", 0.1368, 0.2683, 0.7043], ["O", "8f", 0.1555, 0.2853, 0.1978]], "relaxed_in": "r²SCAN", "starting_structure": "a calculated one from the Materials Project"}, "ground_state": {"method": "r²SCAN", "program": "dft", "energy_above_hull_meV_per_atom": 0, "magnetic_order": "none"}, "notes_on_the_results": {"notes": ["The remaining notes are on the crystal's structure and ground state.", "The ground state's band edges weren't searched for again with spin–orbit coupling, so its gap with that may be too wide."]}, "run_times": {"this_property": ["HSE06 single point (26 atoms, 9 k-points): 53 s on 16 vCPUs (Intel Xeon).", "HSE06 DFPT permittivity and Born charges with their ground state (26 atoms, 9 k-points, further k-points of its own for the field's response): 4.2 min on 32 vCPUs (Intel Xeon).", "Together these used 2.5 vCPU-hours."]}}